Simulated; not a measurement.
{"formula": "La3CoAl3Ge2", "space_group": "P-62m", "property": "plasma frequency and Fermi velocity", "method": {"name": "r²SCAN", "program": "The DFT code and BoltzTraP2 26.3.1", "known_error": "In our tests on 28 metals, its plasma frequencies missed the measured ones by 13% in the median and were mostly too high, most of all in the magnets Fe and FeSn, at 1.7 and 2.6 times the measured."}, "notes": ["BoltzTraP2 interpolated the bands from 126 irreducible k-points. The sums over the Fermi surface are at 300 K, without spin–orbit coupling. The plasma frequency is Drude's, unscreened. All electrons are taken to have one mean free path λ, which isn't calculated. Correlations that make electrons heavier are left out.", "These are the figures of the magnetic order that is given, and can change much with that order.", "The remaining notes are on the crystal's structure and ground state.", "r²SCAN puts the magnetic metals Cr, Fe and Co too low in energy beside many of their compounds, so one that has been made can seem unstable, most of all where that element is among its competing phases.", "r²SCAN can give a metal moments that are too large, or that the real one lacks, and can choose the wrong order."], "structure": {"cell": {"a": 7.266, "c": 4.365}, "sites": [["La", "3f", 0.4004, 0, 0], ["Co", "1a", 0, 0, 0], ["Al", "3g", 0.7815, 0, 0.5], ["Ge", "2d", "1/3", "2/3", 0.5]], "relaxed_in": "r²SCAN", "starting_structure": "a calculated one from the Alexandria database"}, "values": {"plasma_frequency_eV": 2.05, "rms_fermi_velocity_1e5_m_per_s": 3.47, "resistivity_times_mean_free_path_1e-16_ohm_m2": 42.8, "lowest_plasma_frequency_eV": 1.91, "highest_plasma_frequency_eV": 2.3, "resistivity_times_mean_free_path_along_best_axis_1e-16_ohm_m2": 33.4, "resistivity_times_mean_free_path_along_worst_axis_1e-16_ohm_m2": 49.9}, "ground_state": {"method": "r²SCAN", "program": "dft", "energy_above_hull_meV_per_atom": 88, "magnetic_order": "antiferromagnetic"}, "notes_on_the_results": {"notes": ["The plasma frequency is 1.91 eV in the ab plane and 2.30 along c, with a root mean square of 2.05. On their own k-mesh, these sums have 0.30 states per eV and atom at the Fermi level.", "The resistivity times λ is 49.9 × 10⁻¹⁶ Ω m² in the ab plane and 33.4 along c, with a harmonic mean of 42.8."]}, "run_times": {"this_property": ["r²SCAN single point with band energies, 5 runs (18 atoms, 294 k-points, spin-polarised): from 32 s (bands at 32 k-points) to 2.8 min (bands at 320 k-points) on 16 vCPUs (AMD EPYC), summing to 8.0 min.", "BoltzTraP2, band interpolation and Boltzmann transport, 3 runs (18 atoms): from 3 s (16 bands, 60 irreducible k-points) to 4 s (16 bands, 126 irreducible k-points) on 4 vCPUs (AMD EPYC), summing to 11 s.", "Together these used 2.1 vCPU-hours."]}}